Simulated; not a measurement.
{"material": "amorphous Y₀.₆Ca₀.₄O₁.₃ on GaN", "family": "amorphous insulators on GaN and silicon carbide", "design": {"channel": "GaN", "host": "Y", "guest": "Ca", "share": 0.4, "nitrogen": 0}, "what": "one cell of amorphous Y₀.₆Ca₀.₄O₁.₃", "formula": "Ca17Y26O56", "method": "Quenched from the melt with the learned potential PET-MAD, which also gave the vibrations, and relaxed with its cell in r²SCAN (our DFT code). The gap with vibrations is from one snapshot, so its difference from the gap at rest is noisy. A gap is at Γ. It passes over one filled level for every 20 anions, and up to as many empty ones that are spread over fewer than ten atoms. The optical permittivity is from r²SCAN in VASP.", "check_against_measurements": {"summary": "Barriers for holes were compared with 18 photoemission values from three groups, mostly of simple oxides on GaN. A change of insulator within one group's values was 0.63 eV off, against 1.03 eV for predicting no change, but among the metal oxides alone it was hardly better than predicting no change. Barriers for electrons failed the same check (1.6 eV off, no better than no change), and oxynitrides, the interface's own dipole and the other properties are unchecked.", "properties": {"barrier for holes": {"bar": "missed, with an error in a change of 0.63 eV, where 0.5 was allowed and predicting no change gives 1.03", "least_change_taken_as_resolved": "0.65 eV"}}, "failed": {"barrier for electrons": "an error in a change of 1.63 eV, against a bar of 0.50 and 1.60 for predicting no change"}}, "known_limit": "Against 12 measured cases on GaN and SiC, ten of this method's conduction edges were within about 0.8 eV, as often high as low. MgO's was about 3 eV too low, and that of an oxide of Al and Ti 1.5 eV too high. So a change in the barrier for electrons between insulators was no better than predicting none.", "caveats": ["By our own rule, a cell is partly crystallised if its cations' strongest Bragg peak is over half a perfect crystal's. Glassy ones have 0.15 to 0.4 of it, and some lie between.", "The hybrid's gaps of these glasses can miss those of real films by about 2 eV either way. Silica's is 9.9 eV against a measured 8.9 (Afanas'ev and Stesmans, 2000), and MgO's barriers on GaN are 2.3 eV for holes and 0.1 for electrons, against a measured 1.2 and 2.8 (Supardan and colleagues, 2019)."], "quench_ps": 13.8, "partly_crystallised": false, "density_g_cm3": 4.186, "optical_permittivity_zz": 3.584, "gap_ev": {"r2scan": 3.825, "hse06": 4.807, "dielectric_dependent_pbe0": 5.794, "dielectric_dependent_pbe0_with_vibrations": 5.511}, "cations": {"Ca": {"anions_around": 5.588, "median_bond_angstrom": 2.377}, "Y": {"anions_around": 5.923, "median_bond_angstrom": 2.279}}, "largest_force_left_ev_angstrom": 0.018, "structure_from_learned_potential": {"lattice_angstrom": [[11.522, 0.0, 0.0], [0.0, 11.522, 0.0], [0.0, 0.0, 11.522]], "sites_fractional": [["O", 0.9937, 0.9128, 0.3013], ["Y", 0.8835, 0.0315, 0.1784], ["O", 0.8125, 0.6481, 0.0216], ["O", 0.5045, 0.5618, 0.5056], ["Y", 0.951, 0.3827, 0.6755], ["Y", 0.8981, 0.6743, 0.633], ["O", 0.5304, 0.6799, 0.7595], ["Y", 0.6925, 0.5199, 0.459], ["O", 0.5816, 0.4626, 0.8198], ["O", 0.972, 0.7165, 0.454], ["Ca", 0.9638, 0.5574, 0.9043], ["O", 0.1737, 0.5984, 0.4332], ["Y", 0.1297, 0.769, 0.3492], ["O", 0.8194, 0.5246, 0.7538], ["O", 0.613, 0.8478, 0.9271], ["Ca", 0.9583, 0.7824, 0.1161], ["Ca", 0.7062, 0.3491, 0.7444], ["Y", 0.1887, 0.9388, 0.6437], ["O", 0.1326, 0.9898, 0.825], ["Ca", 0.3547, 0.5427, 0.3688], ["O", 0.3094, 0.0518, 0.1832], ["O", 0.8442, 0.1467, 0.3434], ["Y", 0.6492, 0.773, 0.0934], ["Ca", 0.2955, 0.2435, 0.1637], ["O", 0.3929, 0.3764, 0.267], ["O", 0.0887, 0.1057, 0.5122], ["O", 0.6246, 0.1294, 0.8585], ["O", 0.8785, 0.2247, 0.5843], ["O", 0.3148, 0.6814, 0.2419], ["Y", 0.6948, 0.6349, 0.8419], ["Y", 0.5202, 0.4214, 0.1364], ["O", 0.6177, 0.3471, 0.5707], ["Ca", 0.0138, 0.1581, 0.8712], ["O", 0.0516, 0.6465, 0.218], ["O", 0.1696, 0.2058, 0.0045], ["O", 0.1127, 0.4662, 0.0044], ["Y", 0.041, 0.3212, 0.117], ["O", 0.3806, 0.3872, 0.0156], ["O", 0.1172, 0.2322, 0.2675], ["Y", 0.2011, 0.6631, 0.0878], ["Y", 0.9715, 0.8789, 0.8492], ["Ca", 0.7543, 0.2681, 0.2311], ["Ca", 0.6976, 0.9453, 0.7711], ["O", 0.0506, 0.5668, 0.7114], ["O", 0.5225, 0.9392, 0.6739], ["O", 0.7745, 0.9672, 0.5077], ["Y", 0.3691, 0.8632, 0.2485], ["O", 0.7941, 0.6224, 0.3102], ["Ca", 0.6271, 0.9902, 0.2933], ["Y", 0.2418, 0.3568, 0.8851], ["O", 0.0596, 0.7239, 0.9457], ["O", 0.511, 0.8584, 0.397], ["O", 0.2605, 0.9062, 0.4201], ["O", 0.1104, 0.2947, 0.7522], ["O", 0.3773, 0.9965, 0.9178], ["O", 0.3298, 0.3876, 0.5304], ["O", 0.8713, 0.3016, 0.8439], ["Y", 0.7728, 0.5216, 0.1571], ["Ca", 0.1945, 0.6823, 0.8046], ["O", 0.8183, 0.772, 0.7818], ["O", 0.6957, 0.1019, 0.1302], ["O", 0.9145, 0.4032, 0.2445], ["Ca", 0.7125, 0.1658, 0.5017], ["O", 0.8763, 0.0334, 0.7803], ["O", 0.6942, 0.3617, 0.0688], ["Y", 0.1915, 0.5141, 0.5931], ["O", 0.5815, 0.5927, 0.0851], ["Ca", 0.5454, 0.7436, 0.5686], ["Y", 0.8208, 0.8069, 0.3923], ["O", 0.1883, 0.8496, 0.147], ["Y", 0.2255, 0.2429, 0.6096], ["O", 0.3167, 0.0802, 0.6195], ["O", 0.3267, 0.7122, 0.9467], ["Y", 0.4624, 0.4502, 0.6669], ["Y", 0.4398, 0.989, 0.508], ["O", 0.2974, 0.801, 0.691], ["Ca", 0.4877, 0.3127, 0.42], ["O", 0.0142, 0.8576, 0.6529], ["Y", 0.9825, 0.5422, 0.371], ["O", 0.7314, 0.6993, 0.5335], ["O", 0.5259, 0.8945, 0.1563], ["O", 0.3019, 0.5185, 0.7637], ["O", 0.6412, 0.4128, 0.3013], ["O", 0.7742, 0.8672, 0.2091], ["Y", 0.4333, 0.8304, 0.8265], ["Ca", 0.4442, 0.1173, 0.7737], ["Y", 0.7544, 0.2141, 0.9681], ["Ca", 0.4412, 0.5587, 0.9155], ["O", 0.9783, 0.9616, 0.0266], ["Ca", 0.1548, 0.0407, 0.3219], ["Y", 0.2101, 0.9979, 0.0139], ["O", 0.0833, 0.375, 0.5232], ["O", 0.8726, 0.4877, 0.5195], ["O", 0.5395, 0.1228, 0.4175], ["Y", 0.9899, 0.2472, 0.4173], ["Ca", 0.5412, 0.0272, 0.0192], ["O", 0.3612, 0.2871, 0.7482], ["Y", 0.925, 0.0276, 0.5975], ["O", 0.9113, 0.1976, 0.076]]}, "structure_after_r2scan": {"lattice_angstrom": [[11.78, -0.39, -0.018], [-0.39, 11.898, 0.6], [-0.018, 0.6, 11.049]], "sites_fractional": [["O", 0.989, 0.8915, 0.2864], ["Y", 0.8777, 0.0135, 0.1651], ["O", 0.832, 0.6221, 0.0249], ["O", 0.5056, 0.5461, 0.4936], ["Y", 0.9202, 0.358, 0.6632], ["Y", 0.8883, 0.6489, 0.6368], ["O", 0.5674, 0.7344, 0.7738], ["Y", 0.6888, 0.5122, 0.4505], ["O", 0.5624, 0.5018, 0.796], ["O", 0.9735, 0.6958, 0.4577], ["Ca", 0.9791, 0.568, 0.9042], ["O", 0.1726, 0.5963, 0.4398], ["Y", 0.1264, 0.7676, 0.3555], ["O", 0.8212, 0.5056, 0.7812], ["O", 0.6128, 0.8884, 0.9463], ["Ca", 0.9409, 0.7687, 0.1006], ["Ca", 0.6709, 0.3646, 0.7998], ["Y", 0.1916, 0.969, 0.614], ["O", 0.1321, 0.0209, 0.8024], ["Ca", 0.3445, 0.5322, 0.3652], ["O", 0.3495, 0.0673, 0.1593], ["O", 0.917, 0.1111, 0.3247], ["Y", 0.6246, 0.7757, 0.102], ["Ca", 0.3103, 0.2497, 0.1669], ["O", 0.4128, 0.3752, 0.2756], ["O", 0.0945, 0.1147, 0.5147], ["O", 0.6037, 0.1804, 0.8923], ["O", 0.8534, 0.2136, 0.5351], ["O", 0.3105, 0.7061, 0.2528], ["Y", 0.7039, 0.6145, 0.8705], ["Y", 0.5321, 0.4219, 0.1281], ["O", 0.5764, 0.3114, 0.6271], ["Ca", 0.9861, 0.1372, 0.8633], ["O", 0.0572, 0.6565, 0.2132], ["O", 0.175, 0.2072, 0.0082], ["O", 0.101, 0.4477, 0.9921], ["Y", 0.0441, 0.3024, 0.1101], ["O", 0.3819, 0.3997, 0.0135], ["O", 0.1429, 0.2374, 0.2648], ["Y", 0.2075, 0.7106, 0.0859], ["Y", 0.981, 0.8808, 0.8215], ["Ca", 0.7376, 0.2095, 0.3442], ["Ca", 0.7045, 0.8846, 0.7653], ["O", 0.055, 0.5911, 0.7107], ["O", 0.5607, 0.0, 0.6965], ["O", 0.7729, 0.9237, 0.4639], ["Y", 0.3626, 0.8858, 0.266], ["O", 0.8009, 0.6029, 0.3024], ["Ca", 0.6342, 0.9639, 0.3245], ["Y", 0.2331, 0.366, 0.89], ["O", 0.0758, 0.7405, 0.9285], ["O", 0.4896, 0.861, 0.4304], ["O", 0.2338, 0.92, 0.4163], ["O", 0.094, 0.3177, 0.7448], ["O", 0.3857, 0.0117, 0.9075], ["O", 0.3046, 0.3904, 0.5302], ["O", 0.8274, 0.249, 0.806], ["Y", 0.7957, 0.4853, 0.1664], ["Ca", 0.209, 0.707, 0.7772], ["O", 0.8341, 0.7492, 0.7868], ["O", 0.7048, 0.1018, 0.1656], ["O", 0.9361, 0.3864, 0.2508], ["Ca", 0.7137, 0.1463, 0.6809], ["O", 0.8569, 0.014, 0.7298], ["O", 0.6981, 0.3828, 0.0343], ["Y", 0.1699, 0.5003, 0.6096], ["O", 0.5784, 0.5968, 0.0554], ["Ca", 0.5478, 0.7172, 0.5664], ["Y", 0.8306, 0.7805, 0.3753], ["O", 0.1987, 0.88, 0.1362], ["Y", 0.2136, 0.2405, 0.6194], ["O", 0.3393, 0.1184, 0.5836], ["O", 0.3325, 0.7271, 0.9331], ["Y", 0.4435, 0.4352, 0.6623], ["Y", 0.4578, 0.9939, 0.5377], ["O", 0.3278, 0.8588, 0.6777], ["Ca", 0.4804, 0.2789, 0.4425], ["O", 0.0256, 0.8777, 0.6247], ["Y", 0.9881, 0.5351, 0.3769], ["O", 0.7257, 0.6776, 0.5252], ["O", 0.5238, 0.887, 0.1796], ["O", 0.3019, 0.5316, 0.7541], ["O", 0.6621, 0.3903, 0.3006], ["O", 0.7686, 0.8485, 0.1951], ["Y", 0.4485, 0.8621, 0.8337], ["Ca", 0.456, 0.1511, 0.7672], ["Y", 0.748, 0.2176, 0.0025], ["Ca", 0.4345, 0.5804, 0.902], ["O", 0.9497, 0.9528, 0.9961], ["Ca", 0.1256, 0.0431, 0.3114], ["Y", 0.2282, 0.0274, 0.9952], ["O", 0.054, 0.3877, 0.509], ["O", 0.854, 0.4849, 0.5315], ["O", 0.5718, 0.1185, 0.4215], ["Y", 0.007, 0.2532, 0.3993], ["Ca", 0.5267, 0.0405, 0.0436], ["O", 0.3365, 0.2863, 0.7615], ["Y", 0.9127, 0.0169, 0.5389], ["O", 0.9226, 0.1809, 0.0474]]}, "run_times": ["r²SCAN and HSE06 on the channel's crystal in our DFT code (4 atoms): 11 s on 16 vCPUs (Intel Xeon).", "melt, quench and vibrations of the glass with PET-MAD, 6 runs (99 atoms): 1,922 to 2,424 s each on 4 vCPUs (AMD EPYC).", "r²SCAN relaxation of the glass in our DFT code, 6 runs (99 atoms): 143 to 501 s each on 16 vCPUs (AMD EPYC).", "levels of the glass in our DFT code, once with HSE06 and twice with dielectric-dependent PBE0, 6 runs (99 atoms): 235 to 423 s each on 16 vCPUs (AMD EPYC, Intel Xeon).", "melt and quench of the insulator on the channel with PET-MAD, 10 runs (285 atoms): 767 to 13,696 s each on 16 vCPUs (AMD EPYC, Intel Xeon).", "r²SCAN relaxation of the stack in our DFT code, 10 runs (375 atoms): 377 to 1,070 s each on 16 vCPUs (AMD EPYC, Intel Xeon)."]}